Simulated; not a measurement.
{"formula": "CuAg8Ga2", "space_group": "C2/m", "property": "plasma frequency and Fermi velocity", "method": {"name": "r²SCAN", "program": "The DFT code and BoltzTraP2 26.3.1", "known_error": "In our tests on 28 metals, its plasma frequencies missed the measured ones by 13% in the median and were mostly too high, most of all in the magnets Fe and FeSn, at 1.7 and 2.6 times the measured."}, "notes": ["The sums over the Fermi surface are at 300 K, without spin–orbit coupling. The plasma frequency is Drude's, unscreened. All electrons are taken to have one mean free path λ, which isn't calculated. Correlations that make electrons heavier are left out."], "caution": "Some of these results are doubtful; see the notes after them.", "values": {"plasma_frequency_eV": 6.98, "rms_fermi_velocity_1e5_m_per_s": 10.9, "resistivity_times_mean_free_path_1e-16_ohm_m2": 11.4, "lowest_plasma_frequency_eV": 6.66, "highest_plasma_frequency_eV": 7.14, "resistivity_times_mean_free_path_along_best_axis_1e-16_ohm_m2": 11.0, "resistivity_times_mean_free_path_along_worst_axis_1e-16_ohm_m2": 12.3}, "structure": {"cell": {"a": 14.391, "b": 4.123, "c": 6.402, "beta": 106.81}, "sites": [["Cu", "2a", 0, 0, 0], ["Ag", "4i", 0.0925, 0, 0.4504], ["Ag", "4i", 0.1784, 0, 0.9199], ["Ag", "4i", 0.362, 0, 0.8085], ["Ag", "4i", 0.4543, 0, 0.2651], ["Ga", "4i", 0.2766, 0, 0.356]], "relaxed_in": "r²SCAN", "starting_structure": "a calculated one from the Alexandria database"}, "ground_state": {"method": "r²SCAN", "program": "dft", "energy_above_hull_meV_per_atom": 66, "magnetic_order": "none"}, "notes_on_the_results": {"notes": ["The plasma frequency is 7.14 eV along b, 7.11 at 4° from the normal to the bc plane and 6.66 at 4° from c, with a root mean square of 6.98. On their own k-mesh, these sums have 0.26 states per eV and atom at the Fermi level.", "The resistivity times λ is 11.0 × 10⁻¹⁶ Ω m² along b, 11.1 at 7° from the normal to the bc plane and 12.3 at 7° from c, with a harmonic mean of 11.4.", "A check of the slopes at some points suggests that the interpolation makes the plasma frequency about 4% too low."]}, "run_times": {"this_property": ["r²SCAN single point with band energies, 20 runs (11 atoms, 240 k-points): from 13 s (bands at 338 k-points) to 48 s (bands at 859 k-points) on 16 vCPUs, summing to 9.8 min.", "BoltzTraP2, band interpolation and Boltzmann transport, 4 runs (11 atoms): from 10 s (5 bands, 121 irreducible k-points) to 39 s (6 bands, 2,577 irreducible k-points) on 4 vCPUs (AMD EPYC), summing to 74 s.", "BoltzTraP2, band interpolation and Boltzmann transport (11 atoms, 6 bands, 7,192 irreducible k-points): 2.3 min on 32 vCPUs (Intel Xeon).", "Together these used 3.9 vCPU-hours."]}}